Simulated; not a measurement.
{"formula": "ScRhF6", "space_group": "R-3", "property": "point defect", "of": {"defect": "O on F's site"}, "method": {"name": "HSE06 supercell at one k-point, with the atoms held where r²SCAN left them after a search in PBEsol, and corrected for its size", "program": "VASP 6.6.1, with our DFT code for the band gap and the permittivities, and pydefect 0.10.1 for the correction", "known_error": "Only two deep acceptors' levels were checked, which were 0.06 and 0.13 eV deeper than measured."}, "notes": ["Charges from +1 to −1 were calculated, in a supercell of 64 atoms whose images lie 10.2 Å apart. There, at one k-point, VASP relaxed eight defect structures with PBEsol, and then, with r²SCAN, the best at each charge that the defect held. A relaxation stops, often at its first step in the second functional, once it is predicted to gain under 4 meV more in the first or 8 meV in the second, and that gain is counted. One that runs out of steps may have up to 50 meV left. The size correction (after Kumagai and Oba) uses a static permittivity of 6.0 to 6.7 by axis.", "Each charge's spin was chosen in PBEsol, at a k-point that splits degenerate levels, so a higher one may be the true one. Only the nearest neighbours are listed, so longer bonds may be left out.", "In such a compound of Rh, HSE06's gap may be too wide as well as too narrow, and the levels' depths err with it.", "The remaining notes are on the crystal's structure and ground state.", "In our tests on compounds of Rh, Ir, Pd, Pt or Au with oxygen or a halogen, the gap in r²SCAN was typically 30 to 50% narrower than HSE06's, which may itself be too wide."], "caution": "Some of these results are doubtful; see the notes after them.", "values": {"host_band_gap_eV": 4.32, "stable_charges": [1, 0, -1], "transition_levels": [{"charges": "+1/0", "above_valence_band_eV": 0.72, "below_conduction_band_eV": 3.6}, {"charges": "0/-1", "above_valence_band_eV": 2.68, "below_conduction_band_eV": 1.64}]}, "structure": {"cell": {"a": 5.121, "c": 13.945}, "sites": [["Sc", "3a", 0, 0, 0], ["Rh", "3b", 0, 0, 0.5], ["F", "18f", 0.0053, 0.3712, 0.2494]], "relaxed_in": "r²SCAN", "starting_structure": "a calculated one, made by putting other elements into a structure from the Materials Project or the Crystallography Open Database and relaxing it with the learned potential PET-OMat"}, "ground_state": {"method": "r²SCAN", "program": "our DFT code", "energy_above_hull_meV_per_atom": 22, "magnetic_order": "none"}, "notes_on_the_results": {"notes": ["VASP then ran HSE06 on three of the defect's structures and on the perfect cell, with the atoms held. Those are the states that were stable in r²SCAN or might become so, and the hybrid hasn't tested any other charge. The valence-band top is the perfect cell's highest level, moved by r²SCAN's step from its k-point to the true top, and the gap of 4.3 eV is HSE06's by our DFT code.", "As the Fermi level rises through the gap, the defect's charge goes from +1 to 0, then −1. (+1/0) lies 0.72 eV above the valence-band top and 3.60 eV below the conduction-band bottom. (0/−1) lies 2.68 eV above the valence-band top and 1.64 eV below the conduction-band bottom.", "Counting from the valence-band top, the study from r²SCAN's energies, in the same gap, has (+1/0) at 1.24 eV; (0/−1) at 2.69 eV.", "At a charge of −1, it has 1 Sc at 1.85 Å and 1 Rh at 1.90 Å, where F had 1 Rh at 1.97 Å and 1 Sc at 2.02 Å. At a charge of 0, with one unpaired electron and 96% of the atoms' spin on one O and one Rh, it has 1 Rh at 1.82 Å and 1 Sc at 2.05 Å, where F had 1 Rh at 1.97 Å and 1 Sc at 2.02 Å. At a charge of +1, with two unpaired electrons and 93% of the atoms' spin on one O and one Rh, it has 1 Rh at 1.76 Å and 1 Sc at 2.16 Å, where F had 1 Rh at 1.97 Å and 1 Sc at 2.02 Å.", "At a charge of +1, HSE06 leaves a force of 1.9 eV/Å, net of any in the perfect cell, on an atom, so that state might gain up to some tenths of an eV by relaxing."]}, "run_times": {"this_property": ["Our DFT code, r²SCAN single point (8 atoms, 98 k-points): 6 s on 4 vCPUs (Intel Xeon).", "Our DFT code, HSE06 single point with band energies (8 atoms, 98 k-points, bands at 3 k-points): 28 s on 16 vCPUs (Intel Xeon).", "Our DFT code, r²SCAN single point with band energies (8 atoms, 6×6×6 k-mesh, bands at 4 k-points): 6 s on 4 vCPUs (Intel Xeon).", "Our DFT code, r²SCAN DFPT Γ-point phonons, permittivity and Born charges with their ground state (8 atoms, 162 k-points, 648-point k-mesh for the field's response in a reduced basis): 2.9 min on 16 vCPUs (Intel Xeon).", "pydefect, finite-size charge corrections, 9 runs: 2 to 3 s each on 4 vCPUs, summing to 19 s.", "Its runs, timed or not, include those on the perfect crystal, and the semilocal search for the defect's structures."]}}